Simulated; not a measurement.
{"formula": "FePd3Au2", "space_group": "Cmmm", "property": "relaxed structure and formation energy", "method": {"name": "r²SCAN", "program": "dft", "known_error": "On magnetic metals in our tests, it missed measured formation enthalpies by 0.08 eV per atom and volumes by 2% on average. Its competing phases and elements may have used any of our builds. Put on one zero, their energies agreed within 0.13 meV per atom in nine of ten, but about one magnetic run in fifty ended in another state."}, "notes": ["A learned potential took the relaxation's first steps, and DFT finished it. No distortion of lower symmetry was looked for, except any that an order of spins or orbitals brings, so the crystal may be unstable against one.", "The values with spin–orbit coupling rest on a further run, with no atom moved and the spins started along c. All the others leave it out.", "The hull is built from a list of measured and predicted phases of these elements, in the same method. Most of those were relaxed by a learned potential and then loosely by DFT, which in a few left the potential's cell as it was.", "In our tests the cohesive energies of 22 transition metals missed by 0.4 eV per atom on average, and a compound carries its elements' errors in proportion.", "The states at the Fermi level are averaged over about 0.1 eV.", "A label such as Pd1 counts that element's sites, in the structure's order.", "The formation energy is relative to ferromagnetic bcc Fe, fcc Pd (ferromagnetic in r²SCAN, unlike the real metal; the moments lower that metal by about 10 meV per Pd atom) and fcc Au.", "Our list of phases has no other structure of this formula, so none was compared.", "r²SCAN puts the magnetic metals Cr, Fe and Co too low in energy beside many of their compounds, so one that has been made can seem unstable, most of all where that element is among its competing phases. In our tests, the formation energies of CoSb, Co₂P, Zr₂Co, HfCo₂, FeGe, FeSi and Cr₃Si lay about 0.1 to 0.2 eV per atom above measured ones, but those of Pt's alloys with Cr or Fe (CrPt₃, FePt, FePt₃ and Fe₃Pt) lay about as far below.", "r²SCAN can give a metal moments that are too large, or that the real one lacks, and can choose the wrong order."], "values": {"formation_energy_eV_per_atom": -0.146, "energy_above_hull_meV_per_atom": 0, "cohesive_energy_eV_per_atom": 4.11, "band_gap_eV": 0.0, "states_at_fermi_level_per_eV_per_atom": 0.4, "unenhanced_sommerfeld_coefficient_mJ_per_K2_per_mol_of_atoms": 0.95, "density_g_per_cm3": 13.74, "volume_Å3_per_atom": 15.48, "magnetic_order": "ferromagnetic", "kind_of_order_is_decided_in_this_method": true, "net_moment_μB_per_formula_unit": 4.2, "formation_energy_with_spin_orbit_eV_per_atom": -0.15, "band_gap_with_spin_orbit_eV": 0.0, "states_at_fermi_level_with_spin_orbit_per_eV_per_atom": 0.43, "dimensions_of_bonding": 3, "is_polar": false, "nearest_neighbours_Å": {"Fe–Pd": 2.64, "Pd–Au": 2.69}, "neighbours": {"Fe": "8 Pd (6 at 2.64 and 2 at 2.66 Å), 2 Au at 2.85 Å and 2 Fe at 3.02 Å [cuboctahedron]", "Pd1": "2 Fe at 2.66 Å, 6 Au (2 at 2.72, 2 at 2.79 and 2 at 2.81 Å) and 4 Pd at 2.96 Å [cuboctahedron]", "Pd2": "3 Fe at 2.64 Å, 5 Au at 2.69 to 2.94 Å and 4 Pd (2 at 2.80 and 2 at 2.96 Å)", "Au1": "8 Pd (4 at 2.69 and 4 at 2.72 Å) and 4 Fe at 2.85 Å [cuboctahedron]", "Au2": "8 Pd (4 at 2.79 and 4 at 2.94 Å) and 4 Au at 2.92 Å [cuboctahedron]", "Au3": "8 Pd (2 at 2.81, 2 at 2.82 and 4 at 2.88 Å) and 4 Au (2 at 2.88 and 2 at 2.92 Å) [cuboctahedron]"}, "lowest_mixture_of_other_formulas": [{"formula": "FePd4Au3", "space_group": "P4/mmm", "share_of_atoms": 0.667, "formation_energy_eV_per_atom": -0.139, "structure_is_by_analogy": true}, {"formula": "FePd2Au", "space_group": "P4/mmm", "share_of_atoms": 0.333, "formation_energy_eV_per_atom": -0.16, "structure_is_from": "OQMD"}], "energy_above_that_mixture_meV_per_atom": 0}, "structure": {"cell": {"a": 4.104, "b": 12.333, "c": 7.342}, "sites": [["Fe", "4i", 0, 0.16, 0], ["Pd", "4k", 0, 0, 0.2423], ["Pd", "8n", 0, 0.3272, 0.2245], ["Au", "2b", 0.5, 0, 0], ["Au", "2c", 0.5, 0, 0.5], ["Au", "4j", 0, 0.1682, 0.5]], "relaxed_in": "r²SCAN", "before_relaxation": {"source": "a guess, made by putting other elements into another crystal's structure, and relaxing or resizing it with learned potentials", "space_group": "Cmmm", "cell": {"a": 4.068, "b": 12.246, "c": 7.479}, "sites": [["Fe", "4i", 0, 0.1594, 0], ["Pd", "4k", 0, 0, 0.242], ["Pd", "8n", 0, 0.3274, 0.223], ["Au", "2b", 0.5, 0, 0], ["Au", "2c", 0.5, 0, 0.5], ["Au", "4j", 0, 0.1686, 0.5]]}}, "notes_on_the_results": {"notes": ["The relaxed crystal is itself among the listed phases, one built by analogy with a form of Pd₃Au₂Ga."]}, "run_times": {"relaxation_and_ground_state": ["The learned potential PET-OMat, first guess at the structure, which DFT may not use (12 atoms): 10 s on 4 vCPUs (AMD EPYC).", "r²SCAN single point, 2 runs (12 atoms): 13 s (240 k-points, light settings) and 16 s (48 k-points, spin-polarised) on 4 vCPUs (AMD EPYC).", "r²SCAN single point, 18 runs (spin-polarised): from 13 s (12 atoms, 240 k-points, light settings) to 66 s (48 atoms, 72 k-points, light settings) on 16 vCPUs (AMD EPYC), summing to 9.5 min.", "r²SCAN relaxation, 2 runs (spin-polarised): 20 s (12 atoms, 216 k-points, 6 steps) and 86 s (24 atoms, 288 k-points, 4 steps) on 16 vCPUs (AMD EPYC).", "r²SCAN single point with band energies (12 atoms, 576 k-points, bands at 208 k-points, spin-polarised): 48 s on 16 vCPUs (AMD EPYC).", "r²SCAN single point with density of states (12 atoms, 96 k-points, 768-point k-mesh for the density of states, spin-polarised): 20 s on 16 vCPUs (AMD EPYC).", "r²SCAN+SOC single point with density of states (12 atoms, 96 k-points, 768-point k-mesh for the density of states): 39 s on 16 vCPUs (AMD EPYC).", "Together these used 3.5 vCPU-hours."]}}